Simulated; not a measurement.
{"formula": "Hf2TiNi2Pd2As4", "space_group": "Pm", "property": "orbital make-up of the electronic states", "method": {"name": "r²SCAN, with Löwdin's projections of the states", "program": "our DFT code", "known_error": "In our tests on 61 crystals, our DFT code and VASP agreed within 0.05 eV on a centre and 1 point on a share nine times in ten, but another choice of orbitals often changes a share by 10 to 60% of itself, and typically moves a centre by 0.1 eV, or by 0.3 for an early metal's d and 0.7 for a metal's p."}, "notes": ["Our DFT code projects the states on free atoms' orbitals, made orthogonal by Löwdin's method, and our own script averages over energy, so counts and shares are approximate.", "A shell's centre is the mean energy of the middle 80% of its filled states, over all its element's atoms, and its marks are the means around their 10% and 90% points. Its count includes its share of the bonds, so a formally empty shell has one too.", "Energies are from the Fermi level, and states are counted down to −12 eV, or −17 for Hf 5d, Ti 3d, As 4s and As 4p. A shell may have gaps between its marks, so its centre is a mean and needn't be a level. Weight in a distant band can pull a mark far out, and the centre too.", "Densities of states are of both spins, and are converged to about 5%, except beside narrow peaks and in dips. Those at the Fermi level are averaged over about 0.1 eV, so beside a steep edge they take in its tail.", "The rest of the states lies in shells that aren't named, such as most elements' outer s, or in no orbital, as between the atoms. Most metals' empty p shells aren't projected on, so their neighbours' counts and shares take in part of that weight.", "These states are calculated without spin–orbit coupling, which would split Hf 5d."], "values": {"filled_shells": {"Hf 5d": {"electrons_per_atom": 3.1, "centre_eV": -3.35, "lower_mark_eV": null, "upper_mark_eV": -0.8}, "Ti 3d": {"electrons_per_atom": 2.9, "centre_eV": -2.39, "lower_mark_eV": -6.4, "upper_mark_eV": -0.7}, "Ni 3d": {"electrons_per_atom": 8.9, "centre_eV": -2.19, "lower_mark_eV": -4.0, "upper_mark_eV": -1.0}, "Pd 4d": {"electrons_per_atom": 9.2, "centre_eV": -3.84, "lower_mark_eV": -5.7, "upper_mark_eV": -1.8}, "As 4s": {"electrons_per_atom": 1.5, "centre_eV": -12.33, "lower_mark_eV": -13.2, "upper_mark_eV": -8.1}, "As 4p": {"electrons_per_atom": 3.8, "centre_eV": -4.44, "lower_mark_eV": -6.6, "upper_mark_eV": -1.4}}, "states_at_the_fermi_level_per_eV_per_atom": 0.14, "mean_states_per_eV_per_atom_in_ranges_from_the_fermi_level": {"−1.5 to 0 eV": 0.6, "−0.3 to 0 eV": 0.12, "0 to 0.3 eV": 0.44, "0 to 1.5 eV": 0.59}, "shares_at_the_fermi_level_percent": {"Ti 3d": 25, "Hf 5d": 23, "Ni 3d": 21, "As 4p": 17, "Pd 4d": 9, "As 4s": 1, "the rest": 4}, "states_at_the_fermi_level_per_eV_per_atom_of_its_element": {"Hf 5d": 0.18, "Ti 3d": 0.39, "Ni 3d": 0.16, "Pd 4d": 0.072, "As 4s": 0.005, "As 4p": 0.067}}, "structure": {"cell": {"a": 6.422, "b": 3.801, "c": 7.469, "beta": 91.03}, "sites": [["Hf", "1a", 0, 0, 0], ["Hf", "1b", 0.4389, 0.5, 0.5053], ["Ti", "1a", 0.5085, 0, 0.8797], ["Ni", "1b", 0.3385, 0.5, 0.1335], ["Ni", "1b", 0.821, 0.5, 0.7511], ["Pd", "1a", 0.1209, 0, 0.6224], ["Pd", "1a", 0.606, 0, 0.2571], ["As", "1a", 0.205, 0, 0.3003], ["As", "1a", 0.7269, 0, 0.5843], ["As", "1b", 0.2272, 0.5, 0.8293], ["As", "1b", 0.7164, 0.5, 0.0569]], "relaxed_in": "r²SCAN", "starting_structure": "a calculated one from the Open Quantum Materials Database"}, "ground_state": {"method": "r²SCAN", "program": "our DFT code", "energy_above_hull_meV_per_atom": 24, "magnetic_order": "none"}, "notes_on_the_results": {"notes": ["Part of Hf 5d lies far down, among the s bands, which pull its lower mark down to −8.8 eV, so that isn't given as a value.", "Within 1.5 eV of the Fermi level the density of states, per eV and atom and averaged over about 0.1 eV, is highest (0.97) at −0.80 eV. Within 1.5 eV of the Fermi level it is lowest (0.10) at −0.10 eV."]}, "run_times": {"this_property": ["Our DFT code, r²SCAN single point with density of states (11 atoms, 270 k-points, 1,530-point k-mesh for the density of states): 2.0 min on 16 vCPUs (Intel Xeon)."]}}